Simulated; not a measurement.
{"formula": "LaAgZnGe2", "space_group": "I-4m2", "property": "Bader charges", "method": {"name": "r²SCAN, with Bader's analysis of the density", "program": "our DFT code", "known_error": "In our tests on over 100 crystals, our DFT code's and VASP's mean charges of an element differed by 0.01 e in the median, and by about 0.3 e at most, in perchlorates, where our DFT code's match a calculation with all the electrons."}, "notes": ["A Bader charge is not an oxidation state: in a salt it's usually smaller, and in an alloy it also counts how the atoms share the space.", "Our own script averages the atoms' charges, and gives any maximum of the density on a bond between two like atoms of a non-metal or metalloid to those atoms.", "Electrons between the atoms, as in an electride, count as an atom's unless the density has a maximum there."], "values": {"mean_charges_e": {"La": 1.52, "Ag": -0.34, "Zn": 0.17, "Ge": -0.67}, "mean_basin_volumes_Å3": {"La": 23.0, "Ag": 20.1, "Zn": 15.7, "Ge": 21.6}}, "structure": {"cell": {"a": 4.332, "c": 10.876}, "sites": [["La", "2a", 0, 0, 0], ["Ag", "2c", 0, 0.5, 0.25], ["Zn", "2d", 0, 0.5, 0.75], ["Ge", "4e", 0, 0, 0.3853]], "relaxed_in": "r²SCAN", "starting_structure": "a calculated one from the Alexandria database"}, "ground_state": {"method": "r²SCAN", "program": "our DFT code", "energy_above_hull_meV_per_atom": 23, "magnetic_order": "none"}, "run_times": {"this_property": ["Our DFT code, r²SCAN single point with Bader charges (5 atoms, 864 k-points): 20 s on 4 vCPUs (AMD EPYC)."]}}